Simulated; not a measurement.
{"material": "amorphous Y₀.₈Zr₀.₂O₁.₆ on GaN", "family": "amorphous insulators on GaN and silicon carbide", "design": {"channel": "GaN", "host": "Y", "guest": "Zr", "share": 0.2, "nitrogen": 0}, "what": "one cell of amorphous Y₀.₈Zr₀.₂O₁.₆", "formula": "Y32Zr8O64", "method": "Quenched from the melt with the learned potential PET-MAD, which also gave the vibrations, and relaxed with its cell in r²SCAN (our DFT code). The gap with vibrations is from one snapshot, so its difference from the gap at rest is noisy. A gap is at Γ. It passes over one filled level for every 20 anions, and up to as many empty ones that are spread over fewer than ten atoms. The optical permittivity is from r²SCAN in VASP.", "check_against_measurements": {"summary": "Barriers for holes were compared with 18 photoemission values from three groups, mostly of simple oxides on GaN. A change of insulator within one group's values was 0.63 eV off, against 1.03 eV for predicting no change, but among the metal oxides alone it was hardly better than predicting no change. Barriers for electrons failed the same check (1.6 eV off, no better than no change), and oxynitrides, the interface's own dipole and the other properties are unchecked.", "properties": {"barrier for holes": {"bar": "missed, with an error in a change of 0.63 eV, where 0.5 was allowed and predicting no change gives 1.03", "least_change_taken_as_resolved": "0.65 eV"}}, "failed": {"barrier for electrons": "an error in a change of 1.63 eV, against a bar of 0.50 and 1.60 for predicting no change"}}, "known_limit": "Against 12 measured cases on GaN and SiC, ten of this method's conduction edges were within about 0.8 eV, as often high as low. MgO's was about 3 eV too low, and that of an oxide of Al and Ti 1.5 eV too high. So a change in the barrier for electrons between insulators was no better than predicting none.", "caveats": ["By our own rule, a cell is partly crystallised if its cations' strongest Bragg peak is over half a perfect crystal's. Glassy ones have 0.15 to 0.4 of it, and some lie between.", "The hybrid's gaps of these glasses can miss those of real films by about 2 eV either way. Silica's is 9.9 eV against a measured 8.9 (Afanas'ev and Stesmans, 2000), and MgO's barriers on GaN are 2.3 eV for holes and 0.1 for electrons, against a measured 1.2 and 2.8 (Supardan and colleagues, 2019)."], "quench_ps": 13.8, "partly_crystallised": false, "density_g_cm3": 5.106, "optical_permittivity_zz": 3.925, "gap_ev": {"r2scan": 4.19, "hse06": 5.203, "dielectric_dependent_pbe0": 5.987, "dielectric_dependent_pbe0_with_vibrations": 5.621}, "cations": {"Y": {"anions_around": 6.438, "median_bond_angstrom": 2.291}, "Zr": {"anions_around": 6.0, "median_bond_angstrom": 2.109}}, "largest_force_left_ev_angstrom": 0.038, "structure_from_learned_potential": {"lattice_angstrom": [[11.418, 0.0, 0.0], [0.0, 11.418, 0.0], [0.0, 0.0, 11.418]], "sites_fractional": [["O", 0.0081, 0.0026, 0.9846], ["Y", 0.7026, 0.3817, 0.1447], ["Y", 0.5789, 0.9356, 0.4123], ["O", 0.4677, 0.7409, 0.9196], ["Y", 0.4627, 0.4316, 0.3601], ["O", 0.9318, 0.1938, 0.6923], ["O", 0.4889, 0.5546, 0.5254], ["Y", 0.1302, 0.3417, 0.9995], ["O", 0.6828, 0.0645, 0.7532], ["O", 0.803, 0.5831, 0.9214], ["Y", 0.6218, 0.4338, 0.632], ["O", 0.5185, 0.013, 0.9381], ["O", 0.2103, 0.7068, 0.7306], ["O", 0.2064, 0.2003, 0.8665], ["Zr", 0.0077, 0.3511, 0.2789], ["Y", 0.4773, 0.8706, 0.068], ["O", 0.2726, 0.2504, 0.1004], ["O", 0.3916, 0.0277, 0.433], ["Y", 0.8137, 0.6491, 0.7334], ["O", 0.2279, 0.8526, 0.5258], ["O", 0.6208, 0.5802, 0.761], ["Y", 0.0935, 0.8777, 0.1121], ["O", 0.6754, 0.745, 0.3716], ["Zr", 0.2852, 0.0115, 0.6048], ["O", 0.6638, 0.8711, 0.587], ["O", 0.4591, 0.7635, 0.6602], ["O", 0.2702, 0.9034, 0.9893], ["O", 0.3586, 0.2829, 0.4087], ["O", 0.0136, 0.6908, 0.5698], ["O", 0.4012, 0.5227, 0.1967], ["Y", 0.2314, 0.6043, 0.2159], ["Y", 0.8557, 0.3871, 0.886], ["Y", 0.5974, 0.1085, 0.1178], ["O", 0.8966, 0.6614, 0.2734], ["O", 0.764, 0.9801, 0.0499], ["O", 0.3721, 0.764, 0.1907], ["O", 0.2648, 0.193, 0.5989], ["Y", 0.5613, 0.9022, 0.7672], ["O", 0.434, 0.0301, 0.6809], ["Y", 0.333, 0.0937, 0.9751], ["Zr", 0.6234, 0.6327, 0.9301], ["O", 0.9838, 0.9346, 0.5149], ["O", 0.6511, 0.0944, 0.4844], ["O", 0.2702, 0.5107, 0.4129], ["O", 0.9738, 0.2414, 0.9352], ["Y", 0.086, 0.557, 0.7412], ["Y", 0.303, 0.162, 0.2651], ["O", 0.2868, 0.4413, 0.9195], ["Zr", 0.5879, 0.7097, 0.5477], ["Y", 0.785, 0.5576, 0.3859], ["Y", 0.4218, 0.3864, 0.0537], ["O", 0.7786, 0.3895, 0.5219], ["Y", 0.0192, 0.0706, 0.3582], ["Y", 0.2763, 0.7315, 0.9119], ["O", 0.4536, 0.2422, 0.9201], ["Y", 0.9619, 0.5936, 0.0595], ["O", 0.841, 0.3898, 0.3041], ["O", 0.5886, 0.4802, 0.0123], ["Y", 0.8759, 0.1379, 0.068], ["Zr", 0.9221, 0.3326, 0.587], ["O", 0.893, 0.1785, 0.4665], ["O", 0.93, 0.9527, 0.7418], ["O", 0.4524, 0.7694, 0.4218], ["O", 0.0349, 0.4038, 0.4661], ["Y", 0.3201, 0.6734, 0.5668], ["Y", 0.5349, 0.6722, 0.2505], ["O", 0.1521, 0.758, 0.2966], ["O", 0.9951, 0.197, 0.2025], ["Y", 0.8621, 0.8794, 0.9108], ["O", 0.6327, 0.5077, 0.2856], ["O", 0.4981, 0.2906, 0.6973], ["Y", 0.8169, 0.0413, 0.6099], ["Y", 0.78, 0.8366, 0.1889], ["Zr", 0.6119, 0.2047, 0.8321], ["Y", 0.4766, 0.1839, 0.5375], ["Y", 0.3016, 0.8738, 0.3363], ["Y", 0.9954, 0.7749, 0.3939], ["O", 0.6312, 0.7311, 0.0967], ["O", 0.2136, 0.4356, 0.6526], ["O", 0.9222, 0.7822, 0.0616], ["O", 0.8771, 0.4143, 0.0789], ["Y", 0.73, 0.2441, 0.3908], ["O", 0.917, 0.4695, 0.7071], ["O", 0.7059, 0.2325, 0.9842], ["Y", 0.0459, 0.103, 0.8185], ["O", 0.6054, 0.9385, 0.2267], ["O", 0.7085, 0.7885, 0.836], ["O", 0.1795, 0.0055, 0.263], ["O", 0.1511, 0.6872, 0.0543], ["Y", 0.3216, 0.3184, 0.7731], ["O", 0.5759, 0.3263, 0.4692], ["O", 0.1688, 0.9712, 0.7285], ["O", 0.5218, 0.2867, 0.1937], ["O", 0.7172, 0.3264, 0.7638], ["Zr", 0.2133, 0.3575, 0.4874], ["O", 0.0999, 0.4609, 0.1741], ["O", 0.0388, 0.4891, 0.9112], ["Zr", 0.0558, 0.8379, 0.6659], ["O", 0.1393, 0.24, 0.3649], ["O", 0.4081, 0.0454, 0.1509], ["O", 0.9784, 0.7354, 0.7974], ["O", 0.9408, 0.9225, 0.2645], ["O", 0.7339, 0.6103, 0.5636], ["O", 0.7438, 0.1872, 0.2108]]}, "structure_after_r2scan": {"lattice_angstrom": [[11.533, 0.249, 0.083], [0.249, 11.261, -0.056], [0.083, -0.056, 11.523]], "sites_fractional": [["O", 0.0123, 0.0001, 0.9824], ["Y", 0.7003, 0.3799, 0.1461], ["Y", 0.6093, 0.9102, 0.423], ["O", 0.4626, 0.734, 0.9307], ["Y", 0.4588, 0.4178, 0.3487], ["O", 0.9406, 0.2055, 0.6962], ["O", 0.4491, 0.5468, 0.5561], ["Y", 0.1344, 0.3465, 0.9922], ["O", 0.6936, 0.0713, 0.7551], ["O", 0.7898, 0.5812, 0.8969], ["Y", 0.6128, 0.4295, 0.6247], ["O", 0.5278, 0.0135, 0.9464], ["O", 0.195, 0.7102, 0.7387], ["O", 0.2125, 0.2106, 0.8585], ["Zr", 0.0062, 0.3588, 0.2815], ["Y", 0.4647, 0.8711, 0.0716], ["O", 0.2769, 0.257, 0.0881], ["O", 0.4031, 0.9987, 0.4712], ["Y", 0.7868, 0.6602, 0.7195], ["O", 0.2326, 0.83, 0.5257], ["O", 0.5955, 0.6058, 0.7511], ["Y", 0.0998, 0.8785, 0.1122], ["O", 0.7214, 0.7523, 0.3403], ["Zr", 0.3276, 0.9436, 0.6314], ["O", 0.6518, 0.8388, 0.6056], ["O", 0.4255, 0.8057, 0.6888], ["O", 0.2756, 0.9043, 0.987], ["O", 0.3573, 0.2671, 0.3955], ["O", 0.053, 0.6832, 0.5519], ["O", 0.4045, 0.5275, 0.1968], ["Y", 0.2301, 0.6008, 0.2156], ["Y", 0.8551, 0.3918, 0.8826], ["Y", 0.5986, 0.1066, 0.1168], ["O", 0.9364, 0.6123, 0.2798], ["O", 0.7678, 0.9891, 0.0447], ["O", 0.3785, 0.7675, 0.2044], ["O", 0.2783, 0.2337, 0.6034], ["Y", 0.5749, 0.9209, 0.7787], ["O", 0.4344, 0.0528, 0.7118], ["Y", 0.344, 0.1007, 0.9604], ["Zr", 0.6222, 0.6384, 0.9347], ["O", 0.9775, 0.9263, 0.5125], ["O", 0.6678, 0.0786, 0.4915], ["O", 0.2632, 0.5008, 0.4009], ["O", 0.9801, 0.2446, 0.939], ["Y", 0.0667, 0.5673, 0.7462], ["Y", 0.2929, 0.1657, 0.2483], ["O", 0.2867, 0.4609, 0.9174], ["Zr", 0.5414, 0.6955, 0.5914], ["Y", 0.7838, 0.5552, 0.3863], ["Y", 0.4226, 0.3962, 0.0475], ["O", 0.7719, 0.3856, 0.5183], ["Y", 0.0219, 0.0685, 0.355], ["Y", 0.2792, 0.7215, 0.9087], ["O", 0.4578, 0.2516, 0.9169], ["Y", 0.9658, 0.5887, 0.0737], ["O", 0.8367, 0.3802, 0.3029], ["O", 0.5884, 0.4855, 0.0144], ["Y", 0.8803, 0.1424, 0.0673], ["Zr", 0.9193, 0.3387, 0.5841], ["O", 0.8973, 0.1767, 0.4707], ["O", 0.942, 0.964, 0.7444], ["O", 0.4821, 0.7584, 0.4277], ["O", 0.0297, 0.4041, 0.4656], ["Y", 0.2594, 0.6297, 0.5545], ["Y", 0.5448, 0.6747, 0.2524], ["O", 0.1574, 0.7586, 0.3011], ["O", 0.9935, 0.1992, 0.206], ["Y", 0.8698, 0.88, 0.9052], ["O", 0.6292, 0.5052, 0.2955], ["O", 0.5015, 0.2933, 0.6982], ["Y", 0.8335, 0.0544, 0.6144], ["Y", 0.7771, 0.8486, 0.1771], ["Zr", 0.6166, 0.2165, 0.8318], ["Y", 0.4645, 0.1751, 0.5447], ["Y", 0.3066, 0.8701, 0.3508], ["Y", 0.993, 0.7633, 0.3844], ["O", 0.6328, 0.7348, 0.0938], ["O", 0.2045, 0.4612, 0.6421], ["O", 0.9221, 0.7777, 0.0576], ["O", 0.8644, 0.4275, 0.0749], ["Y", 0.7298, 0.2347, 0.3933], ["O", 0.9073, 0.4804, 0.6971], ["O", 0.7104, 0.2398, 0.9821], ["Y", 0.0565, 0.1053, 0.8185], ["O", 0.6024, 0.9433, 0.2318], ["O", 0.7083, 0.7971, 0.8496], ["O", 0.1876, 0.0023, 0.2662], ["O", 0.1561, 0.6895, 0.0568], ["Y", 0.3235, 0.3339, 0.7647], ["O", 0.5682, 0.3158, 0.4687], ["O", 0.1739, 0.9708, 0.7139], ["O", 0.5189, 0.2942, 0.1892], ["O", 0.7144, 0.3396, 0.7628], ["Zr", 0.2119, 0.3458, 0.4852], ["O", 0.104, 0.4528, 0.1663], ["O", 0.0302, 0.4923, 0.9118], ["Zr", 0.0608, 0.8412, 0.6546], ["O", 0.1357, 0.2373, 0.3632], ["O", 0.4076, 0.053, 0.1414], ["O", 0.9557, 0.7383, 0.765], ["O", 0.9479, 0.9195, 0.2578], ["O", 0.6984, 0.605, 0.5529], ["O", 0.7417, 0.1863, 0.2099]]}, "run_times": ["r²SCAN and HSE06 on the channel's crystal in our DFT code (4 atoms): 11 s on 16 vCPUs (Intel Xeon).", "melt, quench and vibrations of the glass with PET-MAD, 6 runs (104 atoms): 812 to 2,100 s each on 4 vCPUs (AMD EPYC, Intel Xeon).", "r²SCAN relaxation of the glass in our DFT code, 6 runs (104 atoms): 89 to 534 s each on 16 vCPUs (AMD EPYC).", "levels of the glass in our DFT code, once with HSE06 and twice with dielectric-dependent PBE0, 6 runs (104 atoms): 220 to 393 s each on 16 vCPUs (AMD EPYC).", "melt and quench of the insulator on the channel with PET-MAD, 10 runs (281 atoms): 945 to 1,858 s each on 16 vCPUs (AMD EPYC, Intel Xeon).", "r²SCAN relaxation of the stack in our DFT code, 10 runs (371 atoms): 319 to 731 s each on 16 vCPUs (AMD EPYC, Intel Xeon)."]}